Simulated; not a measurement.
{"formula": "YbAg2", "space_group": "I4/mmm", "property": "plasma frequency and Fermi velocity", "method": {"name": "r²SCAN", "program": "The DFT code and BoltzTraP2 26.3.1", "known_error": "In our tests on 28 metals, its plasma frequencies missed the measured ones by 13% in the median and were mostly too high, most of all in the magnets Fe and FeSn, at 1.7 and 2.6 times the measured."}, "notes": ["BoltzTraP2 interpolated the bands from 4843 irreducible k-points. The sums over the Fermi surface are at 300 K, without spin–orbit coupling. The plasma frequency is Drude's, unscreened. All electrons are taken to have one mean free path λ, which isn't calculated. Correlations that make electrons heavier are left out.", "These are the figures of the magnetic order that is given, and can change much with that order.", "The remaining notes are on the crystal's structure and ground state.", "A real form can lie above another if it is made at high pressure or temperature. DFT can also misrank two forms, as r²SCAN puts rutile above anatase, and hcp Co above bcc.", "r²SCAN binds trivalent Yb too weakly, by about 0.6 eV for each Yb atom beyond its usual error, and divalent YbCl₂ by 0.4, in our tests against measurement. It also puts Yb's filled 4f levels too high, which narrows the gap of a compound of divalent Yb or closes it."], "caution": "The crystal's structure or ground state is in some doubt; see the notes after the results.", "values": {"plasma_frequency_eV": 3.79, "rms_fermi_velocity_1e5_m_per_s": 3.46, "resistivity_times_mean_free_path_1e-16_ohm_m2": 15.1, "lowest_plasma_frequency_eV": 3.78, "highest_plasma_frequency_eV": 3.81, "resistivity_times_mean_free_path_along_best_axis_1e-16_ohm_m2": 13.3, "resistivity_times_mean_free_path_along_worst_axis_1e-16_ohm_m2": 16.2}, "structure": {"cell": {"a": 3.674, "c": 9.452}, "sites": [["Yb", "2a", 0, 0, 0], ["Ag", "4e", 0, 0, 0.3247]], "relaxed_in": "r²SCAN", "starting_structure": "a calculated one from the Materials Project"}, "ground_state": {"method": "r²SCAN", "program": "dft", "energy_above_hull_meV_per_atom": 34, "magnetic_order": "antiferromagnetic", "kind_of_order_is_decided_in_this_method": false}, "notes_on_the_results": {"notes": ["The plasma frequency is 3.78 eV in the ab plane and 3.81 along c, with a root mean square of 3.79. On their own k-mesh, these sums have 0.97 states per eV and atom at the Fermi level.", "The resistivity times λ is 16.2 × 10⁻¹⁶ Ω m² in the ab plane and 13.3 along c, with a harmonic mean of 15.1.", "The remaining notes are on the crystal's structure and ground state.", "The crystal lies 34 meV per atom above another structure of this formula, one from the Materials Project in space group Imma.", "The magnetic order is undecided, since the lowest states are too close to rank with confidence. DFT often gives a metal weak moments that the real one lacks, so this one's may not be real.", "Spin–orbit coupling takes the ground state's density of states at the Fermi level from 1.09 to 1.88 per eV per atom. So large a change may come from a sharp peak, and is then unreliable."]}, "run_times": {"this_property": ["r²SCAN single point with band energies, 17 runs (6 atoms, 1,944 k-points, spin-polarised): from 81 s (bands at 115 k-points) to 3.1 min (bands at 320 k-points) on 16 vCPUs (AMD EPYC), summing to 34 min.", "BoltzTraP2, band interpolation and Boltzmann transport, 4 runs (6 atoms, 24 bands): from 31 s (268 irreducible k-points) to 55 s (1,845 irreducible k-points) on 4 vCPUs (AMD EPYC), summing to 2.6 min.", "BoltzTraP2, band interpolation and Boltzmann transport (6 atoms, 24 bands, 4,843 irreducible k-points): 1.9 min on 32 vCPUs (AMD EPYC).", "Together these used 10 vCPU-hours."]}}